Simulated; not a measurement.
{"formula": "TaNb", "space_group": "Cmmm", "property": "optical response and colour of a metal", "method": {"name": "r²SCAN", "program": "dft", "known_error": "In our tests on 21 metals, its reflectance near 633 nm missed the measured one by 4 percentage points in the median, but by 19 to 28 in copper, TiN and AuAl₂, and in an earlier test by 38 in VN."}, "notes": ["The spectrum is that of independent particles, without local fields or spin–orbit coupling. The free electrons' damping isn't calculated, but taken as 0.1 eV. The transitions between bands are smeared by 0.1 eV, and their lifetimes, which would smooth peaks and dips, are left out.", "A reflectance is a flat surface's at normal incidence, and the colour is that of its mirror reflection in daylight. They and ε are means over polarisations. The film is free-standing and has that mean ε, and the sunlight is AM1.5G. The sphere is far smaller than the wavelength, and a value for a range is a mean over photon energy. The dip is the lowest clear local minimum from 390 to 750 nm, and its place is only rough.", "The lowest plasmon is taken as the first energy at which ε₁ rises through zero with an ε₂ under 2, or under 5 if that zero is sharp. The strongest peak of energy loss can lie far higher. Over 8 eV ε₁ often grazes zero, so the plasmon can be many eV wide, and another zero could have counted. Its energy hasn't been tested against measurement."], "values": {"unscreened_plasma_energy_of_free_electrons_eV": 8.67, "least_unscreened_plasma_energy_over_polarisations_eV": 8.56, "polarisation_of_plasmon_and_onset": "none, as they are those of the mean ε", "lowest_plasmon_eV": 10.06, "interband_onset_eV": null, "reflectance_percent": {"450 nm": 49, "550 nm": 44, "633 nm": 49, "650 nm": 52}, "permittivity_at_633_nm": {"ε1": -2.6, "ε2": 11}, "dip_in_reflectance": {"wavelength_nm": 570, "reflectance_percent": 44}, "interband_ε2": {"0.5 eV": 21, "0.75 eV": 7.4, "1 eV": 7.4, "1.25 eV": 9.0, "1.5 eV": 9.4, "2 eV": 10, "3 eV": 19, "5 eV": 20}, "plasmonic_quality_−ε1/ε2_at_633_nm": 0.24, "colour_CIELAB": {"L*": 73, "a*": 4, "b*": -4, "C*": 6}, "sunlight_absorbed_by_an_opaque_piece_percent": 32, "daylight_through_a_10_nm_film_percent": 33, "width_of_hyperbolic_range_eV": 0.0, "absorption_of_a_small_sphere_in_water_um2_per_um3": {"400 to 700 nm": 16, "700 to 1350 nm": 4.3}, "mean_interband_ε2_from_800_to_2500_nm": 9.1}, "structure": {"cell": {"a": 3.302, "b": 4.68, "c": 4.67}, "sites": [["Ta", "2a", 0, 0, 0], ["Nb", "2c", 0.5, 0, 0.5]], "relaxed_in": "r²SCAN", "starting_structure": "a calculated one from the Materials Project"}, "ground_state": {"method": "r²SCAN", "program": "dft", "energy_above_hull_meV_per_atom": 9, "magnetic_order": "none"}, "notes_on_the_results": {"notes": ["The free electrons' plasma energy is 8.67 eV (8.8 along a, 8.7 along b and 8.6 along c). The mean ε₁ first rises through zero at 2.07 eV, but with an ε₂ of 11 that is too damped to count as a plasmon. The lowest zero that is sharp, or has little loss, is the plasmon at 10.06 eV.", "Up to 8 eV, the mean ε₂ of the transitions between bands has local peaks of 19 at 3.0 eV and 23 at 5.2 eV. It is already over 1 at 0.3 eV, the lowest energy that is looked at, so no onset is given. A clear window, in which it stays under 1 just above the plasmon, is looked for only where the plasmon lies under 5 eV.", "Between 0.5 and 5 eV, a small sphere of it in water absorbs with its most prominent peak at 4.04 eV, where its cross-section for each volume is 30 μm² per μm³ and ε is 0.57 + 13i for the polarisation that absorbs most. The sphere's plasmon needs ε₁ near −3.5 and a small ε₂.", "From 4.80 eV to 5.14 eV, ε₁ is negative for one polarisation and positive for another, and that is the widest of several such stretches. But to count as hyperbolic it has to be larger in size than ε₂ in both, and no such range is 0.05 eV wide. Within that stretch it comes nearest at 4.96 eV, where ε is −1.9 + 18i along a, 1.7 + 19i along b and 3.3 + 21i along c."]}, "run_times": {"this_property": ["r²SCAN single point with independent-particle optics (2 atoms, 1,792 k-points, 22 empty bands): 15 min on 4 vCPUs (Intel Xeon)."]}}